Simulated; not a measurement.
{"subject": "2H-MoTe₂ with Ta on 3.12% of the Mo sites (4.1×10²⁰ cm⁻³)", "series": ["Dopants on 3.12% of the Mo sites of 2H-MoTe₂ (4.1×10²⁰ cm⁻³)", "Ta on Mo in 2H-MoTe₂"], "host": {"name": "2H-MoTe₂", "space_group": "P6_3/mmc", "conventional_vectors_ang": {"a": [3.542, 0.0, 0.0], "b": [-1.771, 3.068, 0.0], "c": [0.0, 0.0, 14.181]}, "about": "Its lattice was relaxed beforehand in our DFT code, with r²SCAN+rVV10. It's the bulk layered crystal, and not a monolayer. Where the cell has several layers, only one holds a dopant.", "conduction_edge_at": "0.58 of the way from Γ to K", "valence_edge_at": "Γ"}, "cell": {"about": "One neutral dopant in a periodic cell with the undoped lattice, so the dopants form an ordered array, all of them substitutional, with no pairs, clusters or compensating defects. It doesn't show whether so much can be dissolved, or how much of it would be active in a real sample. In particular, one neutral dopant can't form a negative DX centre by taking another's electron.", "formula": "Mo31Te64Ta", "nearest_dopants_apart_ang": 14.2, "vectors_ang": [[7.084, -12.271, 0.0], [-7.084, -12.271, 0.0], [0.0, 0.0, -14.181]]}, "structure": {"method": "r²SCAN+rVV10 in VASP 6.6.1 (our patched build), on a k-mesh of 3×3×3, through Γ, with our own optimiser. PBEsol first relaxed 6 starts with no symmetry in a cell of 72 atoms: the dopant on its site, with its neighbours moved out or in, with a bond broken in either of two ways, and shaken. r²SCAN+rVV10 then relaxed the lowest few there, each with the symmetry that it nearly had, and the best once more with no symmetry and a bond stretched. The lowest, and up to three others that might be lower at this concentration, were then relaxed in this cell. A form with less symmetry is taken only if it's lower by about 0.03 eV. In r²SCAN+rVV10, a dopant whose valence differs from the replaced atom's began with a moment, and unless one is given lost it, or was lower without it. A hybrid's own relaxation, which wasn't run, might trap a carrier that this leaves free.", "site": "Mo site, beside 6 Te", "point_group": "-6m2", "keeps_the_site's_symmetry": true, "dopant's_move_ang": 0.0, "bonds_ang": ["Te 2.763", "Te 2.763", "Te 2.763", "Te 2.763", "Te 2.763", "Te 2.763"], "the_replaced_atom's_bonds_ang": ["Te 2.722", "Te 2.722", "Te 2.722", "Te 2.722", "Te 2.722", "Te 2.722"], "atoms_near_the_dopant_ang": ["Ta 0.000 0.000 0.000", "Te 0.000 2.083 1.816", "Te 0.000 2.083 -1.816", "Te -1.804 -1.041 -1.816", "Te 1.804 -1.041 -1.816", "Te -1.804 -1.041 1.816", "Te 1.804 -1.041 1.816", "Mo -1.792 -3.085 0.000", "Mo 1.776 3.094 0.000", "Mo 1.792 -3.085 0.000", "Mo 3.568 -0.009 0.000", "Mo -1.776 3.094 0.000", "Mo -3.568 -0.009 0.000"]}, "lattice_strain": {"method": "r²SCAN+rVV10 in VASP 6.6.1 (our patched build): the doped cell's stress, less the undoped cell's and corrected for the plane waves' cutoff and the forces left on its atoms, over the host's stiffness. This is the strain that would free the cell, to first order, averaged over the dopant's orientations. It includes the free carriers' own effect. The bands below are at the undoped lattice, and the gap's further change is the undoped host's under this strain, in r²SCAN+rVV10.", "known_error": "Against measured lattices, for 17 dopants in Si, Ge, diamond, GaAs, GaSb and two oxides, the median error in the strain over the dopants' density was 0.25 Å³, or 9%, with every sign right, which passed our check. In those oxides, Nb's in SrTiO₃ was 1% too large, and Sn's in In₂O₃ 37% too small. It has no layered host. ", "mean_linear_strain_percent": -0.006, "by_axis_percent": {"across c": 0.212, "along c": -0.442}, "linear_strain_over_the_dopants'_density_ang3": -0.15, "gap's_further_change_eV": -0.029}, "bands": {"method": "Each method is a self-consistent run in VASP 6.6.1 (our patched build) on the structure above, with a Gaussian smearing of 0.08 eV and no spin–orbit coupling. Our own script unfolds its orbitals by projecting them on the host's Bloch states. A doped cell's band edge is where most of the weight of the host's edge state has gone, so the dopant's own states may lie in the gap beyond it. Where the dopant splits degenerate states, an edge or valley is the mean of those that fold onto one k-point of the cell. Changes are from the same cell with no dopant, and an edge's own shift is against the mean potential at the cores of the host's atoms beyond the dopant's neighbours. A share on an atom is that of the weight within all the atoms' spheres. Carriers count as free where over half of their orbital (or 35%, if that gives a whole number of them) lies on the host's few states nearest the edge, or nearly all on its nearest dozen, and the edge itself holds some. Two filled orbitals that share one such state evenly count as one. The plane waves reach 330 eV, with the PAW files Mo_sv, Ta_pv and Te_GW. The undoped host's Fermi surface for that many carriers comes from fine k-meshes of its primitive cell, in the same method, at 0 K, and gives the rigid bands' values. The unfolded band's shift and slope at 2 pairs of k-points then give the values with the dopant, and those with the same carriers in a uniform background in its place. Those points lie away from the array's Bragg planes, on HSE06's surface for the nearest of 0.5, 1, 2 or 3 carriers in the cell. An ordered array also slows an orbital just by mixing in the host's states that it folds nearby, as a random alloy wouldn't. So the slope is divided by that which the same mixture of up to 14 of the nearest would have in the rigid bands. The Fermi level and the edges keep the array's repulsion between those states, except among nearly level ones, whose mean is taken. The optical mass is ne²/ε₀ωp², with ωp unscreened, so a measured plasma edge lies lower by about √ε∞. It has no enhancement by phonons. None of these functionals has the carriers' dynamical screening, which narrows a real doped crystal's gap, and only the hybrid has part of their exchange. The absorption edge is the lowest vertical transition that the carriers don't block, whether or not it's allowed, with no excitons or band tails. The band that holds no carriers is taken to shift as its edge does. The array folds host states near the valence edge onto each other, and the dopant's self-consistent potential mixes them. The scattering potential is the root-mean-square matrix element between those that first become nearly level, about 0.13 eV from the edge and 0.89 Å⁻¹ apart, times the cell's volume. Where a second band is nearly level at the same wavevector, the mean includes the element with it too, which may be zero by symmetry. In the Born approximation the rate of scattering between them goes as its square. It isn't a mobility, and says nothing of scattering between other states. It's left out where the dopant mixes them strongly with further levels.", "known_error": "The masses missed our check against measured plasma energies: for 10 pairs of host and dopant, HSE06's median error was 32%, and the meta-GGAs' 19 to 34%. In HSE06, Mo in In₂O₃ got no mass, and counts as a miss. P in Ge was within 1%, Sn in In₂O₃ about 10% too light, C in GaAs 45% too heavy, and Nb in SrTiO₃ 65% too light. Two labs' masses for Al in ZnO themselves differ by a factor of 1.8. The rise of the absorption edge, or of the Fermi level over the valence edge, missed our check: for 10 donors in oxides and GaN, HSE06's was always above the measured one, by a median of 0.24 eV, or 82%, and the meta-GGAs' by 0.23 to 0.29 eV. It had the right order in 39 of the 41 pairs of one lab's samples that differ by over 0.05 eV. The gap's narrowing by carriers missed our check: for Si in β-Ga₂O₃ and Zn in GaAs, HSE06 gave only about 12% of that inferred from measurements, and the meta-GGAs about 5%. In our tests on F in ZnO and Al in Si, a cutoff of 620 eV with finer grids moved the meta-GGAs' change of gap, Fermi level and mass by at most 1%. For Al in 54 atoms of Si, a finer k-mesh moved HSE06's by 3%, 1% and under 1%. The array's shape matters. For 147 dopants in two shapes of cell, scaled to one concentration, r²SCAN's change of gap differed by a median of 0.012 eV (28% of it), and for one in ten by over 0.04 eV, or more than its own size. Between two shapes of cell, for 120 donors and acceptors in r²SCAN, the dopant's effect on the Fermi level differed by a median of 0.006 eV (2% of its depth), and for one in ten by over 0.04 eV (9%). Its effect on the mass differed by under 4% of the mass for nine in ten. ", "r²SCAN, a meta-GGA": {"k_mesh": "4×4×4, shifted off Γ", "spin": "It was run without spin.", "outcome": "Each dopant gives 1 free hole to the host's valence band, or 4.1×10²⁰ cm⁻³.", "undoped_gap_eV": 0.878, "gap_change_eV": -0.017, "conduction_edge": {"shift_eV": 0.021, "weight_kept_percent": 98, "on_the_dopant_percent": 0.7}, "valence_edge": {"shift_eV": 0.037, "weight_kept_percent": 96, "on_the_dopant_percent": 2.5}, "next_valleys": [{"band": "conduction", "at": "K", "from_the_edge_when_undoped_eV": 0.139, "change_eV": 0.004}, {"band": "valence", "at": "K", "from_the_edge_when_undoped_eV": 0.071, "change_eV": -0.031}], "free_holes": {"with_the_dopant": {"fermi_level_below_the_valence_edge_eV": 0.089, "fermi_level_below_the_conduction_edge_eV": 0.951, "optical_mass_in_electron_masses": 1.32, "unscreened_plasma_energy_eV": 0.65}, "undoped_in_a_uniform_background": {"gap_change_eV": 0.004, "fermi_level_below_the_valence_edge_eV": 0.12, "optical_mass_in_electron_masses": 1.3, "unscreened_plasma_energy_eV": 0.656}, "undoped_with_rigid_bands": {"fermi_level_below_the_valence_edge_eV": 0.121, "optical_mass_in_electron_masses": 1.29, "optical_mass_by_axis": {"across c": 1.07}, "unscreened_plasma_energy_eV": 0.657, "states_at_the_fermi_level_per_eV_cm3": 7.3e+21}, "rigid_bands'_change_with_spin_orbit_coupling": {"fermi_level's_depth_eV": -0.017, "optical_mass_percent": -10}}, "band_at_the_fermi_surface": {"slope_over_the_undoped_band's": 0.98, "at_each_pair_of_k_points": [0.94, 1.01], "with_only_the_seven_nearest_put_down_to_the_array": 0.94, "with_the_array's_own_slowing": 0.74, "weight_kept_percent": 73, "on_the_dopant_percent": 4.8, "mostly_in_its_shell": "d", "on_the_replaced_atom_when_undoped_percent": 2.4}, "scattering_potential_for_holes_eV_ang3": 47.0}, "TASK, a meta-GGA made for band gaps": {"k_mesh": "4×4×4, shifted off Γ", "spin": "It was run without spin.", "outcome": "Each dopant gives 1 free hole to the host's valence band, or 4.1×10²⁰ cm⁻³.", "undoped_gap_eV": 1.085, "gap_change_eV": -0.025, "conduction_edge": {"shift_eV": 0.019, "weight_kept_percent": 98, "on_the_dopant_percent": 0.6}, "valence_edge": {"shift_eV": 0.044, "weight_kept_percent": 94, "on_the_dopant_percent": 2.8}, "next_valleys": [{"band": "conduction", "at": "K", "from_the_edge_when_undoped_eV": 0.027, "change_eV": 0.006}, {"band": "valence", "at": "K", "from_the_edge_when_undoped_eV": 0.038, "change_eV": -0.026}], "free_holes": {"with_the_dopant": {"fermi_level_below_the_valence_edge_eV": 0.079, "fermi_level_below_the_conduction_edge_eV": 1.14, "optical_mass_in_electron_masses": 1.08, "unscreened_plasma_energy_eV": 0.72}, "undoped_in_a_uniform_background": {"gap_change_eV": 0.002, "fermi_level_below_the_valence_edge_eV": 0.114, "absorption_edge's_rise_eV": 0.082, "optical_mass_in_electron_masses": 1.1, "unscreened_plasma_energy_eV": 0.714}, "undoped_with_rigid_bands": {"fermi_level_below_the_valence_edge_eV": 0.113, "absorption_edge's_rise_eV": 0.078, "optical_mass_in_electron_masses": 1.09, "optical_mass_by_axis": {"across c": 0.924, "along c": 1.71}, "unscreened_plasma_energy_eV": 0.716, "states_at_the_fermi_level_per_eV_cm3": 6.9e+21}}, "band_at_the_fermi_surface": {"slope_over_the_undoped_band's": 1.01, "at_each_pair_of_k_points": [0.96, 1.05], "with_only_the_seven_nearest_put_down_to_the_array": 0.96, "with_the_array's_own_slowing": 0.67, "weight_kept_percent": 69, "on_the_dopant_percent": 5.1, "mostly_in_its_shell": "d", "on_the_replaced_atom_when_undoped_percent": 2.4}, "scattering_potential_for_holes_eV_ang3": 54.0, "notes": ["The mass with the dopant is rough, and may change much with the cell, since the band keeps only 69% of its weight at the sampled k-points.", "It's given no absorption edge with the dopant, since the conduction band wasn't followed at that transition's k-point."]}, "LAK, a meta-GGA made for gaps and bonding": {"k_mesh": "4×4×4, shifted off Γ", "spin": "It was run without spin.", "outcome": "Each dopant gives 1 free hole to the host's valence band, or 4.1×10²⁰ cm⁻³.", "undoped_gap_eV": 0.942, "gap_change_eV": -0.019, "conduction_edge": {"shift_eV": 0.021, "weight_kept_percent": 98, "on_the_dopant_percent": 0.7}, "valence_edge": {"shift_eV": 0.04, "weight_kept_percent": 95, "on_the_dopant_percent": 2.4}, "next_valleys": [{"band": "conduction", "at": "K", "from_the_edge_when_undoped_eV": 0.171, "change_eV": 0.004}, {"band": "valence", "at": "K", "from_the_edge_when_undoped_eV": 0.025, "change_eV": -0.023}], "free_holes": {"with_the_dopant": {"fermi_level_below_the_valence_edge_eV": 0.075, "fermi_level_below_the_conduction_edge_eV": 0.998, "optical_mass_in_electron_masses": 1.12, "unscreened_plasma_energy_eV": 0.707}, "undoped_in_a_uniform_background": {"gap_change_eV": 0.0, "fermi_level_below_the_valence_edge_eV": 0.106, "optical_mass_in_electron_masses": 1.13, "unscreened_plasma_energy_eV": 0.703}, "undoped_with_rigid_bands": {"fermi_level_below_the_valence_edge_eV": 0.104, "optical_mass_in_electron_masses": 1.13, "optical_mass_by_axis": {"across c": 0.964, "along c": 1.71}, "unscreened_plasma_energy_eV": 0.704, "states_at_the_fermi_level_per_eV_cm3": 7.1e+21}}, "band_at_the_fermi_surface": {"slope_over_the_undoped_band's": 1.01, "at_each_pair_of_k_points": [0.96, 1.05], "with_only_the_seven_nearest_put_down_to_the_array": 0.97, "with_the_array's_own_slowing": 0.7, "weight_kept_percent": 72, "on_the_dopant_percent": 4.7, "mostly_in_its_shell": "d", "on_the_replaced_atom_when_undoped_percent": 2.4}, "scattering_potential_for_holes_eV_ang3": 47.0}, "no_result": {"HSE06": "It wasn't run in this cell."}}, "run_times": ["PBEsol relaxation of a doped cell in VASP, 6 runs (72 atoms): 772 to 1,852 s each on 16 vCPUs (AMD EPYC, Intel Xeon).", "r²SCAN+rVV10 relaxation of a doped cell in VASP, 3 runs (72 to 96 atoms): 1,395 to 3,960 s each on 32 vCPUs (AMD EPYC).", "r²SCAN bands of the doped cell in VASP (96 atoms): 1,805 s on 32 vCPUs (Intel Xeon).", "r²SCAN+rVV10 stress of the doped cell in VASP (96 atoms): 2,746 s on 32 vCPUs (Intel Xeon).", "r²SCAN+rVV10 stress of the undoped cell in VASP (96 atoms): 2,627 s on 32 vCPUs (Intel Xeon).", "r²SCAN bands of the undoped cell in VASP (96 atoms): 1,491 s on 32 vCPUs (AMD EPYC).", "r²SCAN bands of the undoped cell with carriers in a uniform background in VASP (96 atoms): 1,108 s on 32 vCPUs (AMD EPYC).", "TASK bands of the doped cell in VASP (96 atoms): 2,487 s on 32 vCPUs (Intel Xeon).", "TASK bands of the undoped cell in VASP (96 atoms): 1,842 s on 32 vCPUs (Intel Xeon).", "TASK bands of the undoped cell with carriers in a uniform background in VASP (96 atoms): 2,166 s on 32 vCPUs (AMD EPYC).", "LAK bands of the doped cell in VASP (96 atoms): 1,856 s on 32 vCPUs (AMD EPYC).", "LAK bands of the undoped cell in VASP (96 atoms): 1,823 s on 32 vCPUs (AMD EPYC).", "LAK bands of the undoped cell with carriers in a uniform background in VASP (96 atoms): 1,731 s on 32 vCPUs (AMD EPYC)."]}